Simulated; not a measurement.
{"fragment": "HI", "formula": "HI", "face": "TaSi₂(10-12)", "about": "Part of a network of reactions for the thermal atomic layer deposition of TaSi2 on itself. The slab was cut from the crystal at rev-vdW-DF2's lattice (a = 4.800, c = 6.586 Å), and is 7.6 Å thick, with its lowest 52% of atoms held and Si outermost. In rev-vdW-DF2 it had the lowest surface energy of 24 endings of 6 low-index faces that aren't polar, each in its smallest cell, at chemical potentials midway between those of the film's equilibria with its two neighbouring solids. In rev-vdW-DF2's tests of this slab with Cl, CO and an adatom, a finer k-mesh than the energies' moved an energy of adsorption by up to 0.009 eV (0.6%), a wider cell (where the site was the same) by 0.01 eV (0.7%), and more held layers by 0.06 eV (3.8%), where the percentages are of those energies' mean size.", "method": "Plane-wave PAW DFT. rev-vdW-DF2 made the structures and vibrations, from starts that learned potentials proposed, and r²SCAN+rVV10, optB88-vdW and RPBE are single points on those structures. optB88-vdW is close kin to rev-vdW-DF2, so their agreement shows little, and RPBE has no dispersion, so it binds large fragments too weakly. A star marks what is adsorbed. Each fragment is alone in its cell on a clean face, where a film that grows is crowded and rough. Energies are electronic, with no zero-point energy unless they say so. The slab is Ta27Si60, with its lowest 45 atoms held, in a cell of 1.53 nm² by 25 Å, with a dipole correction. Its k-mesh is 2×2 shifted for structures and 3×3 shifted for energies, which are extrapolated from a Gaussian smearing of 0.2 eV. Each energy had a search for lower electronic states. rev-vdW-DF2's also tested for a magnet, and the other methods have spin only where it found one. Free molecules and solids were relaxed in rev-vdW-DF2 too, in cells and meshes of their own, and each method has one cutoff for them and the slab. Atoms count as bonded within 1.22 times the sum of their covalent radii plus 0.1 Å, and hollows of different stacking aren't told apart. Wavenumbers are with the slab held still, so by the reduced mass the stretch of a bond to one of its atoms is too low, by up to about half where that atom is much the lighter.", "search": "The learned potential PET-MAD relaxed 32 starts, which were made by docking it at random sites. It then tried 16 changes to the lowest. Another learned potential relaxed 48 more starts. DFT relaxed 5 of the proposed structures.", "known_errors": ["Against 9 binding energies of H, O and small molecules on Ru, Rh and Ir, derived from measurements, the mean absolute error was 0.33 eV (29% of the mean size) in rev-vdW-DF2, 0.49 (43%) in r²SCAN+rVV10, 0.33 (29%) in optB88-vdW and 0.29 (25%) in RPBE. In rev-vdW-DF2, all of them were too strong. RPBE's error is mostly that of NH₃ and two alkanes, which it binds too weakly or not at all. In rev-vdW-DF2, 7 differences between them of over 0.2 eV (0.61 on average) were 25% off, and 100% had the right sign. So rev-vdW-DF2 missed our pass mark (0.2 eV and 25%, with differences under 50% off and 85% right in sign). Trends between faces are barely tested. No measured case had a halogen, a precursor or a large ligand, or was on Mo or a compound.", "A random 75 early fragments were searched again, about three times as hard and from another seed. In rev-vdW-DF2 that found a state over 0.1 eV lower (3% of a mean formation energy) in 6 of them, by at most 0.8 eV. The larger ones among them had had about 50 to 65 starts on PET-MAD, where later ones have 112."], "first_starts_that_became_something_else_on_PET-MAD": {"H* + I*": 17}, "adsorption_energy_eV": {"reaction": "HI(g) → HI*", "rev-vdW-DF2": -0.33, "r²SCAN+rVV10": -0.33, "optB88-vdW": -0.38, "RPBE": 0.04, "range": "0.42 eV, 156% of their mean size (0.05 eV without RPBE)", "signs": "differ, but only by RPBE's"}, "desorption": {"about": "Whole, by detailed balance with an ideal gas, assuming that every collision sticks with no barrier, on 15 sites a nm². It may react sooner. The adsorbate's atoms vibrate harmonically on a rigid slab, with imaginary modes and those under 50 cm⁻¹ raised to that, which understates the entropy of what is loosely bound.", "°C": [200, 300, 400], "rev-vdW-DF2_zero_point_change_on_adsorbing_eV": 0.0, "free_energy_of_adsorption_at_10_Pa_eV": {"rev-vdW-DF2": [0.71, 0.92, 1.14], "r²SCAN+rVV10": [0.71, 0.93, 1.14], "optB88-vdW": [0.66, 0.88, 1.09]}, "log10_rate_constant_per_s": {"rev-vdW-DF2": [11.4, 11.9, 12.3], "r²SCAN+rVV10": [11.4, 12.0, 12.3], "optB88-vdW": [10.9, 11.5, 12.0], "range": [0.5, 0.5, 0.3]}, "unbound_at_this_structure_or_too_weakly_bound_for_a_rate_in": ["RPBE"]}, "in_rev-vdW-DF2": {"bonded": "no bond to the slab", "bonds_to_the_slab_Å": "none, and the nearest contact is 2.13 Å", "own_bonds_Å": {"I1–H2": 1.72}, "bader_charge_e": -0.14, "bader_charges_e": {"I1": -0.09, "H2": -0.06}, "work_function_eV": {"clean": 4.94, "with_it": 5.14}, "largest_move_of_a_slab_atom_Å": 0.03, "wavenumbers_cm-1": "10 20 35 321 447 1345", "poses_and_their_eV_above_it_on_the_structures_mesh": [["no bond to the slab", 0.0], ["I to 1 Ta", 0.03], ["I to 1 Ta", 0.05]], "structure_Å": "I1 0.00 0.00 2.80; H2 1.03 -0.37 1.47"}, "run_times": ["a search for a fragment's poses with the learned potential PET-MAD (89 atoms): 207 s on 16 vCPUs (AMD EPYC).", "relaxations with a learned potential, and not DFT (89 atoms): 7 s on one shared H100.", "rev-vdW-DF2 relaxation of a slab, 6 runs (87 to 89 atoms): 36 to 310 s each on 16 vCPUs (AMD EPYC).", "rev-vdW-DF2 single point on a slab, with a search for lower electronic states, 4 runs (87 to 89 atoms): 24 to 458 s each on 16 vCPUs (AMD EPYC).", "r²SCAN+rVV10 single point on a slab, with a search for lower electronic states, 2 runs (87 to 89 atoms): 135 to 551 s each on 16 vCPUs (AMD EPYC).", "optB88-vdW single point on a slab, with a search for lower electronic states, 2 runs (87 to 89 atoms): 43 to 56 s each on 16 vCPUs (AMD EPYC).", "RPBE single point on a slab, with a search for lower electronic states, 2 runs (87 to 89 atoms): 48 to 112 s each on 16 vCPUs (AMD EPYC).", "rev-vdW-DF2 force constants of an adsorbate by finite differences in the DFT code (89 atoms): 329 s on 16 vCPUs (AMD EPYC)."]}